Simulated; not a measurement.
{"formula": "RbMgScBr6", "space_group": "P-31c", "property": "electric field gradients and quadrupole couplings", "method": {"name": "r²SCAN+rVV10", "program": "dft", "known_error": "In our tests on 74 crystals, 83 quadrupole couplings of various elements lay typically 10% from the measured ones, and within 25% four times in five, though small ones can be far off."}, "notes": ["The gradients are for atoms at rest. Vzz is the tensor's principal value of largest size. A coupling is the size of eQVzz/h, for the isotope's tabulated quadrupole moment Q (Stone, IAEA, INDC(NDS)-0833, 2021).", "The remaining notes are on the crystal's structure and ground state.", "The gap of a halide in r²SCAN+rVV10 is typically 25 to 35% too narrow, by our tests."], "structure": {"cell": {"a": 6.862, "c": 14.996}, "sites": [["Rb", "2b", 0, 0, 0], ["Mg", "2c", "1/3", "2/3", 0.25], ["Sc", "2d", "2/3", "1/3", 0.25], ["Br", "12i", 0.0017, 0.3703, 0.6479]], "relaxed_in": "r²SCAN+rVV10", "starting_structure": "a calculated one from the Alexandria database"}, "values": {"sites": {"Rb": {"Vzz_1e21_V_per_m2": -2.42, "asymmetry": 0.0, "isotope": "87Rb", "quadrupole_coupling_size_MHz": 7.81, "highest_NQR_line_MHz": 3.9}, "Mg": {"Vzz_1e21_V_per_m2": -0.052, "asymmetry": 0.0, "isotope": "25Mg", "quadrupole_coupling_size_MHz": 0.251, "highest_NQR_line_MHz": 0.075}, "Sc": {"Vzz_1e21_V_per_m2": -0.12, "asymmetry": 0.0, "isotope": "45Sc", "quadrupole_coupling_size_MHz": 0.638, "highest_NQR_line_MHz": 0.137}, "Br": {"Vzz_1e21_V_per_m2": -11.5, "asymmetry": 0.55, "Vzz_axis": "at 89° to its shortest bond (to Sc)", "isotope": "79Br", "quadrupole_coupling_size_MHz": 86.1, "highest_NQR_line_MHz": 45.2}}}, "ground_state": {"method": "r²SCAN+rVV10", "program": "dft", "energy_above_hull_meV_per_atom": 28, "magnetic_order": "none"}, "notes_on_the_results": {"notes": ["By Löwdin's projections, Br's p orbital along the axis of Vzz holds 1.92 electrons, and the two across it 1.83 each on average. These counts move charge from anions to cations, so they compare only between sites with like neighbours, and to about 0.03 electron. In our tests an imbalance of under 0.2 electron followed the gradient poorly."]}, "run_times": {"this_property": ["r²SCAN+rVV10 single point with electric field gradients (18 atoms, 75 k-points): 17 s on 16 vCPUs (Intel Xeon).", "r²SCAN+rVV10 single point (18 atoms, 75 k-points): 15 s on 16 vCPUs (Intel Xeon).", "Together these used 8.5 vCPU-minutes."]}}